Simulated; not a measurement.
{"formula": "Co3N", "space_group": "P6_322", "property": "phonon spectrum", "method": {"name": "harmonic phonons by finite displacements in r²SCAN", "program": "The DFT code for the forces and phonopy 4.13 for the dynamical matrices, with our own scripts for the force constants, their interpolation and the sums", "known_error": "In our tests on crystals that r²SCAN makes magnetic metals, the highest optical frequency at Γ, without any longitudinal shift, was typically 4% from the measured one and at worst 19% (12 crystals), but it gave a stable ferromagnet (hcp Co) a large imaginary mode in two programs. Those tests had phonopy's usual interpolation, and not this one, which hasn't been tested against measurement. It's least sure for the softest sound waves, which it can make too stiff or too soft, and so for the displacements, above all in layers, chains or molecules."}, "notes": ["The force constants are from frozen waves at 4 distinct wavevectors, on a superlattice that is at least 8 Å across. One 10.5 Å across wasn't run, since it might have passed our limits on one calculation's memory, time or number of runs.", "Its magnetic state has less symmetry than its space group, as has any distortion that comes with it, which can split modes, and where it makes two kinds of one named point, the softer is listed.", "The electrons are smeared by 0.15 eV, which weakens any anomaly that comes from the Fermi surface.", "On a superlattice under 10 Å across the displacements may be off by 5% or more, since it has few of the long waves on which they rest.", "The sums over the modes are given whether or not the crystal survives to each temperature, and leave out anharmonicity, thermal expansion, the electrons' part and the spins' part.", "The k-points can move a metal's low modes far: in our tests a denser mesh raised one by half in one metal, and made a large imaginary one real in another.", "The spectrum is that of this magnetic state, and weak moments that the real metal lacks could hide an instability.", "An instability that the Fermi surface causes between the calculated wavevectors could be missed, as could a weak one to a uniform strain.", "The Debye temperature is that of a Debye spectrum with the same mean frequency, and can lie far from the usual one, which rests on the sound waves.", "The remaining notes are on the crystal's structure and ground state.", "r²SCAN can give a metal moments that are too large, or that the real one lacks, and can choose the wrong order.", "r²SCAN puts the magnetic metals Cr, Fe and Co too low in energy beside many of their compounds, so this crystal's energy above the hull may be too high."], "caution": "The crystal's structure or ground state is in some doubt; see the notes after the results.", "values": {"has_imaginary_modes": false, "highest_frequency_cm-1": 608, "optical_frequencies_at_gamma_cm-1": [142, 142, 166, 166, 177, 177, 186, 206, 206, 211, 211, 247, 257, 257, 356, 558, 558, 574, 574, 587, 601], "frequencies_at_zone_boundary_cm-1": {"A": [88, 88, 129, 129, 145, 145, 162, 163, 184, 184, 194, 217, 217, 217, 244, 244, 286, 290, 526, 526, 585, 585, 595, 607], "M": [116, 119, 123, 145, 162, 166, 173, 177, 186, 189, 192, 201, 209, 220, 229, 254, 272, 312, 533, 549, 553, 563, 577, 607], "L": [121, 127, 143, 154, 157, 159, 164, 173, 175, 179, 187, 202, 210, 221, 226, 245, 308, 314, 549, 551, 559, 575, 584, 598]}, "dispersion_cm-1": {"(ζ, 0, 0)": {"ζ = 0": [0, 0, 0, 142, 142, 166, 166, 177, 177, 186, 206, 207, 211, 211, 247, 257, 257, 356, 558, 558, 574, 574, 587, 601], "ζ = 1/8*": [38, 43, 67, 142, 146, 164, 166, 172, 176, 189, 205, 207, 212, 214, 246, 254, 257, 352, 556, 557, 567, 571, 587, 602], "ζ = 1/4*": [73, 80, 124, 141, 155, 157, 166, 168, 174, 191, 201, 207, 214, 217, 246, 246, 257, 341, 549, 555, 559, 566, 583, 605], "ζ = 3/8*": [100, 107, 133, 149, 158, 163, 170, 171, 177, 191, 196, 205, 212, 218, 235, 252, 262, 324, 538, 551, 555, 563, 579, 606], "ζ = 1/2": [116, 119, 123, 145, 162, 166, 173, 177, 186, 189, 192, 201, 209, 220, 229, 254, 272, 312, 533, 549, 553, 563, 577, 607]}, "(ζ, ζ, 0)": {"ζ = 0": [0, 0, 0, 142, 142, 166, 166, 177, 177, 186, 206, 207, 211, 211, 247, 257, 257, 356, 558, 558, 574, 574, 587, 601], "ζ = 1/6*": [82, 91, 136, 141, 156, 159, 164, 168, 173, 193, 200, 208, 211, 218, 243, 249, 257, 336, 546, 552, 559, 564, 581, 605], "ζ = 1/4*": [111, 119, 132, 152, 161, 167, 170, 171, 176, 191, 199, 205, 208, 216, 231, 256, 268, 314, 538, 546, 552, 562, 577, 607], "ζ = 1/3*": [124, 125, 127, 155, 161, 170, 170, 173, 185, 185, 199, 201, 205, 222, 222, 256, 290, 294, 539, 542, 549, 562, 576, 608], "ζ = 1/2": [116, 119, 123, 145, 162, 166, 173, 177, 186, 189, 192, 201, 209, 220, 229, 254, 272, 312, 533, 549, 553, 563, 577, 607]}, "(0, 0, ζ)": {"ζ = 0": [0, 0, 0, 142, 142, 166, 166, 177, 177, 186, 206, 207, 211, 211, 247, 257, 257, 356, 558, 558, 574, 574, 587, 601], "ζ = 1/8*": [33, 36, 58, 129, 151, 162, 163, 175, 181, 186, 198, 208, 211, 217, 249, 250, 260, 351, 548, 556, 573, 580, 588, 602], "ζ = 1/4*": [59, 71, 109, 115, 153, 156, 157, 175, 184, 187, 188, 208, 214, 224, 240, 255, 258, 336, 536, 544, 579, 583, 591, 604], "ζ = 3/8*": [76, 96, 108, 143, 144, 149, 150, 175, 179, 186, 191, 211, 216, 226, 236, 252, 267, 313, 528, 532, 583, 585, 594, 606], "ζ = 1/2": [88, 88, 129, 129, 145, 145, 162, 163, 184, 184, 194, 217, 217, 217, 244, 244, 286, 290, 526, 526, 585, 585, 595, 607]}}, "density_of_states": {"bin_width_cm-1": 40, "percent_of_modes": [0, 1, 5, 16, 24, 16, 7, 4, 2, 0, 0, 0, 0, 10, 11, 3]}, "mean_frequency_cm-1": 284, "mean_frequency_by_element_cm-1": {"Co": 203, "N": 529}, "debye_temperature_of_the_mean_frequency_K": 546, "widest_gap_cm-1": 170, "branch_groups": [{"branches": 18, "range_cm-1": [0, 356], "kinetic_energy_percent": {"Co": 97}}, {"branches": 6, "range_cm-1": [526, 608], "kinetic_energy_percent": {"N": 90, "Co": 10}}], "zero_point_energy_meV_per_atom": 52.9, "vibrational_free_energy_meV_per_atom": {"50 K": 53, "100 K": 51, "200 K": 40, "298 K": 20, "600 K": -81, "1000 K": -271}, "vibrational_entropy_J_per_K_mol_atoms": {"50 K": 1.1, "100 K": 5.8, "200 K": 15.8, "298 K": 23.5, "600 K": 39.2, "1000 K": 51.6}, "isochoric_heat_capacity_J_per_K_mol_atoms": {"50 K": 3.3, "100 K": 10.7, "200 K": 17.7, "298 K": 20.8, "600 K": 23.7, "1000 K": 24.5}, "isochoric_specific_heat_at_298_K_J_per_g_K": 0.437, "mean_on_site_force_constant_N_per_m": {"Co": 170, "N": 242}, "rms_displacement_along_one_axis_at_298_K_Å": {"Co": 0.069, "N": 0.068}, "rms_displacement_along_one_axis_at_0_K_Å": {"Co": 0.04, "N": 0.052}, "rms_displacement_by_axis_at_298_K_Å": {"Co": {"c": 0.069, "perpendicular to c": 0.069}, "N": {"c": 0.067, "perpendicular to c": 0.069}}}, "structure": {"cell": {"a": 4.538, "c": 4.339}, "sites": [["Co", "6g", 0.3263, 0, 0], ["N", "2c", "1/3", "2/3", 0.25]], "relaxed_in": "r²SCAN", "starting_structure": "a calculated one from the Materials Cloud three-dimensional crystals database, as copied in the data set Massive Atomic Diversity"}, "ground_state": {"method": "r²SCAN", "program": "dft", "energy_above_hull_meV_per_atom": 174, "magnetic_order": "antiferromagnetic"}, "notes_on_the_results": {"notes": ["For the interpolation, each force constant is shared among its pair's periodic images, with weights that fall as the seventh power of their distance, and the shares are then adjusted to meet Born and Huang's conditions of rotational invariance and zero stress. That leaves the modes at the superlattice's own wavevectors as they were calculated.", "The zone's boundary is listed only where a wave doubles the cell. The softest mode there has 95% of its kinetic energy on Co, and moves the atoms mostly perpendicular to c.", "The forces are those of its calculated antiferromagnetic order at 0 K.", "The dispersion's lines are in the reciprocal axes of the conventional cell, and run from Γ up to the wave that doubles the primitive cell. A point with * is interpolated, which is least sure for the lowest branches, and can make a real mode imaginary, or an imaginary one real. On a superlattice under 10 Å across, a low mode with * can be off by half or more, as one was in our test of HfVGe. The moments make some equivalent directions unlike. Each line is only one of those, and its indices don't say which.", "The remaining notes are on the crystal's structure and ground state.", "In its magnetic order, a distortion shifts atoms by up to 0.03 Å, which is averaged out in the structure that is given."]}, "run_times": {"this_property": ["r²SCAN single point, 40 runs (spin-polarised): from 24 s (16 atoms, 600 k-points) to 6.8 min (32 atoms, 300 k-points) on 16 vCPUs (AMD EPYC), summing to 2.4 h.", "phonopy, phonon spectrum and thermal properties from given force constants (8 atoms): 1 s on 4 vCPUs (AMD EPYC).", "phonopy, phonon spectrum and thermal properties from given force constants (8 atoms): 2 s on 1 vCPU (Intel Xeon).", "phonopy, phonon density of states from given force constants (8 atoms): 1 s on 1 vCPU (Intel Xeon).", "phonopy, phonon dispersion from given force constants (8 atoms): 1 s on 1 vCPU (Intel Xeon).", "Together these used 39 vCPU-hours."]}}